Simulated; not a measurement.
{"formula": "PaH3", "space_group": "Pm-3n", "property": "surface energy and work function", "of": {"face": "(2 1 0)", "terminations": ["2 H, with H at 0.32 Å beneath it as cut", "4 H, with PaH at 0.18 Å beneath it as cut"]}, "method": {"name": "r²SCAN on a slab", "program": "dft", "known_error": "In our r²SCAN tests on four faces of Fe and Ni, work functions were 0.25 to 1.0 eV too low, and Fe's mean surface energy matched measurement; other magnets' are untested."}, "notes": ["The slab was started in the crystal's magnetic order, and no other was tried at the face.", "Its f electrons can settle in other orbitals than the crystal's, which isn't checked directly. In our tests that moved a metal's surface energy by about 0.1 J/m², and made an oxide's far too high.", "The surface stress is rough: in our test on one face of a metal, it went from 0.8 to 1.9 N/m with the mesh and the thickness.", "The moments are sizes, for each element's outermost atoms, however deep those lie. Each is within a sphere whose radius is about 0.4 of its atom's shortest bond, so a change in that bond at the face changes the value by that alone.", "The cut parts a slightly buckled plane of atoms, and a face that ends in the whole plane can have very different values.", "The slab's two sides differ, so its energy and stress are their means, and any pair of numbers is in the order of the terminations.", "The slab is bare and stoichiometric. A learned potential (PET-OMat) chose its cut and starting positions, from which r²SCAN relaxed it, with its middle held. A reconstruction may have been missed, and no other thickness was tried.", "The values leave out spin–orbit coupling.", "The remaining notes are on the crystal's structure and ground state.", "Few compounds of Pa have been made, so a missing competing phase is likelier than usual.", "A partly filled 5f shell has several states in r²SCAN, and a calculation can end in one that is up to 0.1 eV per atom above the lowest, with another gap and another ranking of the magnetic orders. In our tests, r²SCAN's volumes for metals with moments on uranium, plutonium or americium ran from 6% too small to 15% too large.", "The ground state's moments on protactinium are the spins alone, without the orbital moments that spin–orbit coupling brings. The real moments on protactinium, and their order, may be quite different, and in many such metals they vanish.", "DFT can miss strong correlation in the 5f bands of protactinium, so the real states at the Fermi level may be quite different.", "r²SCAN can give a metal moments that are too large, or that the real one lacks, and can choose the wrong order."], "caution": "The crystal's structure or ground state is in some doubt; see the notes after the results.", "values": {"mean_surface_energy_J_per_m2": 1.24, "work_function_eV": [2.88, 2.82], "mean_tensile_surface_stress_averaged_over_directions_N_per_m": 0.9, "outer_atoms_move_out_from_slab_middle_A": [{"H": -0.14}, {"H": 0.03}], "moment_within_spheres_of_topmost_atoms_μB": [{"Pa": 0.74}, {"Pa": 0.82}], "their_moment_within_spheres_in_the_crystal_μB": [{"Pa": 0.77}, {"Pa": 0.97}]}, "structure": {"cell": {"a": 6.711}, "sites": [["Pa", "2a", 0, 0, 0], ["Pa", "6c", 0.25, 0, 0.5], ["H", "24k", 0, 0.1544, 0.303]], "relaxed_in": "r²SCAN", "starting_structure": "a calculated one from the Materials Project", "slab": {"atoms": 128, "thickness_A": 12.0, "surface_cell": {"a": 6.71, "b": 15.01, "gamma": 90.0}}}, "ground_state": {"method": "r²SCAN", "program": "dft", "energy_above_hull_meV_per_atom": 0, "magnetic_order": "ferromagnetic"}, "notes_on_the_results": {"notes": ["The cut breaks 31.8 Pa–H (2.28 to 2.37 Å) and 16.9 Pa–Pa (3.36 to 3.75 Å) bonds per nm², besides 2.0 H–H (2.07 Å) contacts, for the two new faces together.", "Another cut of this face gives 1.2 J/m², as the mean of its two sides.", "The remaining notes are on the crystal's structure and ground state.", "Only estimates put some other structures of this formula higher, so one may still be lower. They rest partly on a stored DFT result in the DFT code's r²SCAN, and partly on a structure that a learned potential relaxed, and DFT didn't."]}, "run_times": {"this_property": ["The learned potential PET-OMat, first guess at the structure, which DFT may not use (32 atoms): 12 s on 4 vCPUs (AMD EPYC).", "The learned potential PET-OMat, screening and relaxations of candidate slabs, 5 runs: from 14 s (at most 96 atoms) to 3.5 min (at most 200 atoms, 5 faces) on 16 vCPUs (AMD EPYC), summing to 8.4 min.", "r²SCAN relaxation in a fixed cell, 5 runs (spin-polarised, cell with vacuum): from 3.5 min (64 atoms, 36 k-points, 6 steps) to 21 min (128 atoms, 18 k-points, 10 steps) on 16 vCPUs (AMD EPYC), summing to 52 min.", "r²SCAN single point, 8 runs (spin-polarised): from 69 s (32 atoms, 810 k-points) to 19 min (128 atoms, 36 k-points, cell with vacuum) on 16 vCPUs (AMD EPYC), summing to 53 min.", "Together these used 30 vCPU-hours.", "These runs were for 5 cuts of its faces together."]}}